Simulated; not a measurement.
{"formula": "Rb3SmDy2Se6", "space_group": "C2/m", "property": "refractive index and optical absorption", "method": {"name": "r²SCAN+rVV10 by independent particles, moved to HSE06's gap, without excitons, local fields, phonons or spin–orbit coupling", "program": "our DFT code", "known_error": "We have no test with 4f electrons held in the core, and in our tests on 54 other crystals with direct gaps over 1.2 eV, it missed the refractive index measured below the gap by 3% on average."}, "notes": ["The 4f electrons of Sm and Dy are held in the core, so every transition from or to them is missing, and the real crystal can absorb light below these onsets.", "The onsets share the error of HSE06's gap. In our tests on six semiconductors with 4f electrons in the core, HSE06's gap was narrower than the measured one, mostly an edge of absorption, by 0.35 eV on average and by up to 0.6.", "Coordinates of k are in the reciprocal axes of the conventional cell.", "The remaining notes are on the crystal's structure and ground state.", "Sm and Dy are calculated as trivalent, with their 4f electrons held in the core, so those moments and levels are left out. Their PAW files are pslibrary's, regenerated with an added f projector that was set by agreement with VASP.", "Sm's empty 4f level may really lie below the conduction band, and narrow the gap.", "The gap in r²SCAN+rVV10 is usually too narrow, unless a real 4f level lies inside it."], "values": {"refractive_index_at_long_wavelengths": 2.27, "electronic_permittivity": 5.15, "refractive_index_at_589_nm": 2.42, "refractive_index_at_589_nm_by_polarisation": {"perpendicular to the ab plane": 2.31, "along b": 2.47, "along a": 2.47}, "birefringence_at_long_wavelengths": 0.111, "birefringence_at_589_nm": 0.154, "abbe_number": 11, "onset_of_direct_absorption_at_1_per_μm_eV": 3.42, "onset_above_band_gap_eV": 0.74, "onset_of_direct_absorption_at_10_per_μm_eV": 3.51, "direct_absorption_at_589_nm_per_μm": 0, "efficiency_of_an_ideal_solar_cell_0.5_μm_thick_by_direct_absorption_percent": 1.3}, "structure": {"cell": {"a": 7.305, "b": 12.651, "c": 8.266, "beta": 107.14}, "sites": [["Rb", "2a", 0, 0, 0], ["Rb", "4g", 0, 0.3346, 0], ["Sm", "2d", 0, 0.5, 0.5], ["Dy", "4h", 0, 0.1668, 0.5], ["Se", "4i", 0.2276, 0, 0.6982], ["Se", "8j", 0.2355, 0.3308, 0.6987]], "relaxed_in": "r²SCAN+rVV10", "starting_structure": "a calculated one from the Alexandria database"}, "ground_state": {"method": "r²SCAN+rVV10", "program": "our DFT code", "energy_above_hull_meV_per_atom": 1, "magnetic_order_without_4f_moments": "none"}, "notes_on_the_results": {"notes": ["Every transition is moved up by 0.51 eV, which makes the least direct gap 3.18 eV, as in HSE06. The band gap in HSE06 is 2.68 eV, and without phonons nothing is absorbed between the two.", "The transition across r²SCAN+rVV10's least direct gap, at a point near k = (0, 0.89, 0), is forbidden or nearly so: its Kane energy 2|p|²/m is under 0.01 eV. The first transition at that point whose mean Kane energy is 1 eV or more lies 0.35 eV higher.", "The polarisations' onsets lie close together: their spread, from where one reaches 1 per μm to where all do, is 0.05 eV.", "Up to 10 eV, the mean ε₂, smoothed by 0.1 eV, has peaks of 8.7 at 4.0 eV and 7.8 at 6.6 eV.", "Sunlight (AM1.5G) offers 4.2 mA/cm² above the band gap of 2.68 eV, of which a film 500 nm thick on a mirror, with no reflection at its front, absorbs 0.6 by direct transitions. With only the radiative loss of a perfect absorber with that gap, a film's efficiency would be 1.3%. With so indirect a gap a real film also absorbs with a phonon's help, as silicon does, and could be far more efficient."]}, "run_times": {"this_property": ["Our DFT code, HSE06 single point with band energies (12 atoms, 30 k-points, bands at 5 k-points): 5.0 min on 16 vCPUs (Intel Xeon).", "Our DFT code, r²SCAN+rVV10 single point with independent-particle optics (12 atoms, 48 k-points, 157 bands, k·p interpolation between the k-points): 2.5 min on 4 vCPUs (Intel Xeon).", "Our DFT code, r²SCAN+rVV10 single point with independent-particle optics (12 atoms, 48 k-points, 1 k-point for the optics, 42 empty bands): 56 s on 4 vCPUs (Intel Xeon).", "Together these used 94 vCPU-minutes."]}}